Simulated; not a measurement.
{"formula": "Y4AuZn2Al", "space_group": "R-3m", "property": "electric field gradients and quadrupole couplings", "method": {"name": "r²SCAN", "program": "dft", "known_error": "These runs use's own PAW data, which differ from the ground state's."}, "notes": ["The gradients are for atoms at rest. Vzz is the tensor's principal value of largest size. A coupling is the size of eQVzz/h, for the isotope's tabulated quadrupole moment Q (Stone, IAEA, INDC(NDS)-0833, 2021). A site's number counts its element's sites in the structure's order.", "Spin–orbit coupling is left out, which can move the gradients at and beside Au. In our tests it moved some heavy elements' by next to nothing, and Bi's in Bi₂Se₃ by over half."], "caution": "Some of these results are doubtful; see the notes after them.", "structure": {"cell": {"a": 5.065, "c": 24.83}, "sites": [["Y", "6c", 0, 0, 0.1227], ["Y", "6c", 0, 0, 0.3731], ["Au", "3a", 0, 0, 0], ["Zn", "6c", 0, 0, 0.2455], ["Al", "3b", 0, 0, 0.5]], "relaxed_in": "r²SCAN", "starting_structure": "a calculated one from the Alexandria database"}, "values": {"sites": {"Y1": {"Vzz_1e21_V_per_m2": -0.94, "asymmetry": 0.0}, "Y2": {"Vzz_1e21_V_per_m2": 1.43, "asymmetry": 0.0}, "Au": {"Vzz_1e21_V_per_m2": 7.96, "asymmetry": 0.0, "Vzz_axis": "along c (towards a neighbouring Y)", "isotope": "197Au", "quadrupole_coupling_size_MHz": 105, "highest_NQR_line_MHz": 52.6}, "Zn": {"Vzz_1e21_V_per_m2": 0.21, "asymmetry": 0.0, "isotope": "67Zn", "quadrupole_coupling_size_MHz": 0.619, "highest_NQR_line_MHz": 0.186}, "Al": {"Vzz_1e21_V_per_m2": -0.37, "asymmetry": 0.0, "isotope": "27Al", "quadrupole_coupling_size_MHz": 1.31, "highest_NQR_line_MHz": 0.394}}}, "ground_state": {"method": "r²SCAN", "program": "dft", "energy_above_hull_meV_per_atom": 18, "magnetic_order": "none"}, "notes_on_the_results": {"notes": ["By Löwdin's projections in the DFT code, Au's d orbitals hold 9.56 electrons, and dxy + dx²−y² − (dxz + dyz)/2 − dz² is 0.00, with z along the axis of Vzz. These counts move charge from anions to cations, so they compare only between sites with like neighbours, and to about 0.03 electron. A positive imbalance makes Vzz more positive, but uneven p orbitals, which aren't counted, often outweigh it.", "The gradient at Au is less sure than the known error says. Those of linear gold(I) were 11 to 38% too small, and those of square-planar gold(III) up to 1.9 mm/s off, most of all where the measured one is near zero.", "At Y1, Y2, Zn and Al, a coarser mesh of k-points may change the gradient by up to a quarter, or by 0.04 × 10²¹ V/m² where it is small."]}, "run_times": {"this_property": ["r²SCAN single point with electric field gradients (8 atoms, 2,048 k-points): 1.8 min on 4 vCPUs (Intel Xeon).", "r²SCAN single point with electric field gradients on a coarser k-mesh as a check (8 atoms, 1,323 k-points): 43 s on 4 vCPUs (Intel Xeon).", "r²SCAN single point (8 atoms, 500 k-points): 18 s on 4 vCPUs (AMD EPYC).", "Together these used 11 vCPU-minutes."]}}